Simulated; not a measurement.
{"formula": "SrFeB", "space_group": "P4/nmm", "property": "relaxed structure and formation energy", "method": {"name": "r²SCAN+rVV10", "program": "dft", "known_error": "On layered crystals in our tests, it missed measured formation enthalpies by 0.08 eV per atom and volumes by 1.9% on average. Its competing phases and elements may have used any of our builds. Put on one zero, their energies agreed within 0.13 meV per atom in nine of ten, but about one magnetic run in fifty ended in another state."}, "notes": ["A learned potential took the relaxation's first steps, and DFT finished it. No distortion of lower symmetry was looked for, except any that an order of spins or orbitals brings, so the crystal may be unstable against one.", "The hull is built from a list of measured and predicted phases of these elements, in the same method. Most of those were relaxed by a learned potential and then loosely by DFT, which in a few left the potential's cell as it was.", "In our tests the cohesive energies of 22 transition metals missed by 0.4 eV per atom on average, and a compound carries its elements' errors in proportion.", "The states at the Fermi level are averaged over about 0.1 eV.", "Our list of phases has no other structure of this formula, so none was compared.", "r²SCAN puts the magnetic metals Cr, Fe and Co too low in energy beside many of their compounds, so one that has been made can seem unstable, most of all where that element is among its competing phases. In our tests, the formation energies of CoSb, Co₂P, Zr₂Co, HfCo₂, FeGe, FeSi and Cr₃Si lay about 0.1 to 0.2 eV per atom above measured ones, but those of Pt's alloys with Cr or Fe (CrPt₃, FePt, FePt₃ and Fe₃Pt) lay about as far below.", "r²SCAN+rVV10 can give a metal moments that are too large, or that the real one lacks, and can choose the wrong order."], "caution": "Some of these results are doubtful; see the notes after them.", "values": {"formation_energy_eV_per_atom": -0.084, "energy_above_hull_meV_per_atom": 148, "cohesive_energy_eV_per_atom": 4.47, "band_gap_eV": 0.0, "states_at_fermi_level_per_eV_per_atom": 0.49, "unenhanced_sommerfeld_coefficient_mJ_per_K2_per_mol_of_atoms": 1.15, "density_g_per_cm3": 4.28, "volume_Å3_per_atom": 19.97, "magnetic_order": "antiferromagnetic", "kind_of_order_is_decided_in_this_method": true, "net_moment_μB_per_formula_unit": 0.0, "dimensions_of_bonding": 2, "is_polar": false, "nearest_neighbours_Å": {"Fe–B": 1.99, "Sr–Fe": 3.13}, "neighbours": {"Sr": "4 Fe at 3.13 Å, 5 B (4 at 3.18 and 1 at 3.25 Å) and 4 Sr at 3.70 Å", "Fe": "4 B at 1.99 Å, 4 Fe at 2.62 Å and 4 Sr at 3.13 Å", "B": "4 Fe at 1.99 Å and 5 Sr (4 at 3.18 and 1 at 3.25 Å)"}, "lowest_mixture_of_other_formulas": [{"formula": "Fe2B", "space_group": "I4/mcm", "share_of_atoms": 0.5, "formation_energy_eV_per_atom": -0.257, "structure_is_from": "the Materials Project"}, {"formula": "Sr", "share_of_atoms": 0.306}, {"formula": "SrB6", "space_group": "Pm-3m", "share_of_atoms": 0.194, "formation_energy_eV_per_atom": -0.531, "structure_is_from": "the Materials Project"}], "energy_above_that_mixture_meV_per_atom": 148}, "structure": {"origin_choice": 2, "cell": {"a": 3.699, "c": 8.757}, "sites": [["Sr", "2c", 0.25, 0.25, 0.2887], ["Fe", "2a", 0.75, 0.25, 0], ["B", "2c", 0.25, 0.25, 0.9173]], "relaxed_in": "r²SCAN+rVV10", "before_relaxation": {"source": "a calculated one from the Alexandria database", "space_group": "P4/nmm", "origin_choice": 2, "cell": {"a": 3.73, "c": 8.738}, "sites": [["Sr", "2c", 0.25, 0.25, 0.2861], ["Fe", "2a", 0.75, 0.25, 0], ["B", "2c", 0.25, 0.25, 0.9185]]}}, "notes_on_the_results": {"notes": ["The strongest bonds, judged by their lengths, form layers, and the shortest contact between those is Sr–Sr at 4.53 Å.", "The formation energy is relative to fcc Sr (ferromagnetic in r²SCAN+rVV10, unlike the real metal; the moments lower that metal by about 8 meV per Sr atom), ferromagnetic bcc Fe and α-rhombohedral B.", "The Sr–Sr contact of 4.53 Å isn't counted as a bond, but is at most 5% longer than the bonds in Sr metal, so the crystal's bonding may well be three-dimensional after all."]}, "run_times": {"relaxation_and_ground_state": ["The learned potential PET-OMat, first guess at the structure, which DFT may not use (6 atoms): 8 s on 4 vCPUs (Intel Xeon).", "r²SCAN+rVV10 single point, 9 runs: from 7 s (6 atoms, 256 k-points, light settings) to 23 s (12 atoms, 128 k-points, spin-polarised, light settings) on 4 vCPUs (Intel Xeon), summing to 2.2 min.", "r²SCAN+rVV10 single point, 8 runs (spin-polarised, light settings): from 4 s (12 atoms, 128 k-points) to 15 s (24 atoms, 64 k-points) on 16 vCPUs (AMD EPYC), summing to 59 s.", "r²SCAN+rVV10 relaxation, 9 runs (spin-polarised): from 7 s (6 atoms, 294 k-points, 7 steps) to 22 s (12 atoms, 144 k-points, 9 steps) on 16 vCPUs, summing to 1.8 min.", "r²SCAN+rVV10 single point with band energies (12 atoms, 507 k-points, bands at 124 k-points, spin-polarised): 13 s on 16 vCPUs (AMD EPYC).", "Together these used 57 vCPU-minutes."]}}